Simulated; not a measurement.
{"formula": "Zr2Rh", "space_group": "Pnma", "property": "electric field gradients and quadrupole couplings", "method": {"name": "r²SCAN", "program": "dft", "known_error": "In our tests on 74 crystals, 83 quadrupole couplings of various elements lay typically 10% from the measured ones, and within 25% four times in five, though small ones can be far off."}, "notes": ["The gradients are for atoms at rest. Vzz is the tensor's principal value of largest size. A coupling is the size of eQVzz/h, for the isotope's tabulated quadrupole moment Q (Stone, IAEA, INDC(NDS)-0833, 2021). A site's number counts its element's sites in the structure's order."], "caution": "Some of these results are doubtful; see the notes after them.", "structure": {"cell": {"a": 6.538, "b": 4.568, "c": 8.145}, "sites": [["Zr", "4c", 0.0087, 0.25, 0.1752], ["Zr", "4c", 0.1524, 0.25, 0.588], ["Rh", "4c", 0.2461, 0.25, 0.9162]], "relaxed_in": "r²SCAN", "starting_structure": "a calculated one from the Alexandria database"}, "values": {"sites": {"Zr1": {"Vzz_1e21_V_per_m2": -3.51, "asymmetry": 0.19, "Vzz_axis": "at 42° to its shortest bond (to Rh)", "isotope": "91Zr", "quadrupole_coupling_size_MHz": 14.9, "highest_NQR_line_MHz": 4.45}, "Zr2": {"Vzz_1e21_V_per_m2": -4.37, "asymmetry": 0.93, "Vzz_axis": "towards a neighbouring Rh", "isotope": "91Zr", "quadrupole_coupling_size_MHz": 18.6, "highest_NQR_line_MHz": 4.97}, "Rh": {"Vzz_1e21_V_per_m2": 6.05, "asymmetry": 0.06}}}, "ground_state": {"method": "r²SCAN", "program": "dft", "energy_above_hull_meV_per_atom": 0, "magnetic_order": "none"}, "notes_on_the_results": {"notes": ["At Rh, a coarser mesh of k-points may change the gradient by up to a quarter, or by 0.04 × 10²¹ V/m² where it is small.", "Where the asymmetry is near 1, Vzz's sign and axis say little."]}, "run_times": {"this_property": ["r²SCAN single point with electric field gradients (12 atoms, 792 k-points): 25 s on 16 vCPUs (Intel Xeon).", "r²SCAN single point with electric field gradients (12 atoms, 360 k-points): 34 s on 4 vCPUs (Intel Xeon).", "Together these used 8.9 vCPU-minutes."]}}